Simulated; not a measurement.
{"formula": "C19H15BiO4S", "space_group": "P-1", "property": "relaxed structure and formation energy", "method": {"name": "r²SCAN+rVV10", "program": "dft", "known_error": "On molecular and organic crystals with hydrogen in our tests, none with a Hubbard U, it put 14 formation energies 0.1 eV per atom below their measured enthalpies, and made volumes 5% too small, on average. Its competing phases and elements may have used any of our builds. Put on one zero, their energies agreed within 0.13 meV per atom in nine of ten, but about one magnetic run in fifty ended in another state."}, "notes": ["The values with spin–orbit coupling rest on a further run, with no atom moved. All the others leave it out.", "The hull is built from a list of measured and predicted phases of these elements, in the same method. Most of those were relaxed by a learned potential and then loosely by DFT, which in a few left the potential's cell as it was.", "Without spin–orbit coupling, which lowers free atoms of Tl, Pb, Bi and Po, the cohesive energy is too high.", "The formation energy leaves out zero-point energy, which matters with so much hydrogen.", "The cohesive energy is relative to free atoms, and not to free molecules.", "An organic compound can lie far above the hull and still keep, since its bonds change only over high barriers.", "The groups are judged by their atoms' distances, and leave out bonds to metals.", "A label such as H1 counts that element's sites, in the structure's order.", "Our list of phases has no other structure of this formula, so none was compared.", "In a crystal of molecules, the gap in r²SCAN+rVV10 was typically 35 to 45% narrower than by G₀W₀ in our tests."], "values": {"formation_energy_eV_per_atom": -0.115, "energy_above_hull_meV_per_atom": 280, "cohesive_energy_eV_per_atom": 5.08, "band_gap_eV": 2.57, "gap_is_direct": true, "least_direct_gap_eV": 2.57, "density_g_per_cm3": 2.16, "volume_Å3_per_atom": 10.52, "magnetic_order": "none", "formation_energy_with_spin_orbit_eV_per_atom": -0.108, "band_gap_with_spin_orbit_eV": 2.54, "least_direct_gap_with_spin_orbit_eV": 2.54, "covalent_groups_of_non_metals_per_formula_unit": {"C7H7O2": 1, "C12H8O2S": 1}, "dimensions_of_bonding": 0, "is_polar": false, "nearest_neighbours_Å": {"H–C": 1.08, "C–O": 1.33, "C–C": 1.39, "O–S": 1.44, "Bi–O": 2.2}, "neighbours": {"H1, H2, H3, H4, H5, H6, H7, H8, H9, H10, H11, H12, H13, H14 and H15": "1 C at 1.08 to 1.09 Å", "C1 and C15": "2 C at 1.39 to 1.40 Å (117° apart) and 1 Bi at 2.30 to 2.32 Å", "C2": "3 H (1 at 1.08 and 2 at 1.09 Å) and 1 O at 1.43 Å", "C3 and C10": "2 C at 1.39 to 1.40 Å (124° apart) and 1 S at 1.76 Å", "C4, C5, C6, C8, C9, C11, C13, C14, C16, C17, C18 and C19": "1 H at 1.08 to 1.09 Å and 2 C at 1.39 to 1.40 Å (C–C–C 118 to 121°)", "C7 and C12": "1 O at 1.33 to 1.37 Å and 2 C at 1.39 to 1.41 Å", "Bi": "4 O (1 at 2.20 and 3 at 2.68 to 2.97 Å) and 2 C at 2.30 and 2.32 Å [BiOC₂ trigonal pyramid; 1 more O at 3.24 Å]", "O1": "1 S at 1.44 Å", "O2": "1 S at 1.47 Å and 1 Bi at 2.68 Å (S–O–Bi 99°)", "O3": "2 C at 1.37 and 1.43 Å (117° apart) and 1 Bi at 2.81 Å", "O4": "1 C at 1.33 Å and 2 Bi at 2.20 and 2.97 Å", "S": "2 O at 1.44 and 1.47 Å (119° apart) and 2 C at 1.76 Å"}, "shortest_distances_of_other_pairs_Å": {"Bi–S": 3.26}, "lowest_mixture_of_other_formulas": [{"formula": "C", "share_of_atoms": 0.431}, {"formula": "H2O", "space_group": "R-3", "share_of_atoms": 0.3, "formation_energy_eV_per_atom": -1.067, "structure_is_from": "the Materials Project"}, {"formula": "CH4", "space_group": "I-43m", "share_of_atoms": 0.219, "formation_energy_eV_per_atom": -0.258, "structure_is_from": "the Materials Project"}, {"formula": "Bi2S3", "space_group": "Pnma", "share_of_atoms": 0.042, "formation_energy_eV_per_atom": -0.454, "structure_is_from": "the Materials Project"}, {"formula": "Bi", "share_of_atoms": 0.008}], "energy_above_that_mixture_meV_per_atom": 280}, "structure": {"cell": {"a": 8.464, "b": 10.389, "c": 11.261, "alpha": 96.86, "beta": 109.83, "gamma": 110.26}, "sites": [["H", "2i", 0.0313, 0.36, 0.0544], ["H", "2i", 0.0626, 0.9023, 0.7114], ["H", "2i", 0.0631, 0.1454, 0.0006], ["H", "2i", 0.0934, 0.6322, 0.8466], ["H", "2i", 0.1333, 0.8003, 0.9405], ["H", "2i", 0.226, 0.9033, 0.3269], ["H", "2i", 0.2299, 0.6433, 0.1114], ["H", "2i", 0.2741, 0.0386, -0.0203], ["H", "2i", 0.2898, 0.3209, 0.9585], ["H", "2i", 0.3142, 0.1116, 0.7113], ["H", "2i", 0.3599, 0.5935, 0.3203], ["H", "2i", 0.3976, 0.1153, 0.5218], ["H", "2i", 0.4038, 0.6872, 0.9687], ["H", "2i", 0.3984, 0.7949, 0.6052], ["H", "2i", 0.4561, 0.9331, 0.8222], ["C", "2i", 0.001, 0.7804, 0.5206], ["C", "2i", 0.0302, 0.6926, 0.8837], ["C", "2i", 0.0527, 0.7864, 0.4154], ["C", "2i", 0.0979, 0.9003, 0.6273], ["C", "2i", 0.1809, 0.1587, 0.0869], ["C", "2i", 0.1924, 0.904, 0.4118], ["C", "2i", 0.2155, 0.2377, 0.2081], ["C", "2i", 0.2399, 0.0193, 0.6271], ["C", "2i", 0.288, 0.0215, 0.5207], ["C", "2i", 0.2989, 0.3706, 0.7802], ["C", "2i", 0.2996, 0.097, 0.0756], ["C", "2i", 0.3677, 0.2552, 0.3218], ["C", "2i", 0.3676, 0.3397, 0.8986], ["C", "2i", 0.3632, 0.6387, 0.1404], ["C", "2i", 0.3916, 0.397, 0.6983], ["C", "2i", 0.4369, 0.6089, 0.2595], ["C", "2i", 0.4507, 0.114, 0.1857], ["C", "2i", 0.4601, 0.664, 0.0613], ["C", "2i", 0.4842, 0.1922, 0.308], ["Bi", "2i", 0.2383, 0.4278, 0.4991], ["O", "2i", -0.0006, 0.6463, 0.1821], ["O", "2i", 0.0903, 0.4874, 0.663], ["O", "2i", 0.1096, 0.3042, 0.2292], ["O", "2i", 0.4034, 0.3317, 0.4391], ["S", "2i", 0.0753, 0.3656, 0.7199]], "relaxed_in": "r²SCAN+rVV10", "before_relaxation": {"source": "a measured one from the Crystallography Open Database", "space_group": "P-1", "cell": {"a": 8.481, "b": 10.864, "c": 11.46, "alpha": 97.5, "beta": 109.37, "gamma": 110.76}, "sites": [["H", "2i", 0.0121, 0.3448, 0.0687], ["H", "2i", 0.0625, 0.8995, 0.6968], ["H", "2i", 0.0792, 0.1516, 0.0157], ["H", "2i", 0.1021, 0.6539, 0.8502], ["H", "2i", 0.123, 0.7924, 0.9253], ["H", "2i", 0.2275, 0.9079, 0.3454], ["H", "2i", 0.2482, 0.6286, 0.118], ["H", "2i", 0.2797, 0.0534, 0.0017], ["H", "2i", 0.2944, 0.3218, 0.9425], ["H", "2i", 0.2965, 0.0948, 0.6995], ["H", "2i", 0.3731, 0.5895, 0.3149], ["H", "2i", 0.3782, 0.1004, 0.5251], ["H", "2i", 0.4094, 0.6725, 0.9894], ["H", "2i", 0.4126, 0.7872, 0.6163], ["H", "2i", 0.4686, 0.9134, 0.817], ["C", "2i", 0.0037, 0.7833, 0.52], ["C", "2i", 0.039, 0.7001, 0.8779], ["C", "2i", 0.0559, 0.7905, 0.418], ["C", "2i", 0.0956, 0.9001, 0.6254], ["C", "2i", 0.1816, 0.1639, 0.0906], ["C", "2i", 0.1947, 0.9065, 0.4169], ["C", "2i", 0.2152, 0.2398, 0.2108], ["C", "2i", 0.2343, 0.0164, 0.6268], ["C", "2i", 0.2831, 0.0197, 0.5232], ["C", "2i", 0.2924, 0.3674, 0.7755], ["C", "2i", 0.301, 0.1065, 0.0828], ["C", "2i", 0.3631, 0.258, 0.3228], ["C", "2i", 0.3631, 0.3412, 0.8912], ["C", "2i", 0.3679, 0.6302, 0.1461], ["C", "2i", 0.383, 0.3935, 0.6946], ["C", "2i", 0.4413, 0.6062, 0.2631], ["C", "2i", 0.45, 0.1255, 0.1906], ["C", "2i", 0.463, 0.6562, 0.0694], ["C", "2i", 0.4832, 0.2003, 0.31], ["Bi", "2i", 0.2333, 0.4179, 0.4995], ["O", "2i", 0.0088, 0.6583, 0.1888], ["O", "2i", 0.0767, 0.4725, 0.6625], ["O", "2i", 0.1052, 0.3017, 0.2312], ["O", "2i", 0.3977, 0.3302, 0.4392], ["S", "2i", 0.0664, 0.3572, 0.7162]]}}, "measured": ["Measured at 298 K: a = 8.481 Å, b = 10.864 Å, c = 11.460 Å, α = 97.50°, β = 109.37° and γ = 110.76° (Murafuji et al., Organometallics, 2000; COD 4077684). The relaxed volume is 5.8% smaller. In the measured cell, the relaxed fractional coordinates put every atom but H within 0.16 Å of its measured place, and every H within 0.31 Å. A measured place of H is often rough, above all where it was found with X-rays, which hardly see H and put it too near the atom that it is bonded to."], "notes_on_the_results": {"notes": ["DFT reaches this structure both by itself and after a learned potential has taken the relaxation's first steps. No distortion of lower symmetry was looked for, except any that an order of spins or orbitals brings, so the crystal may be unstable against one.", "Its volume ends 6% smaller than in the measured structure from which it began. The calculation leaves out thermal and zero-point expansion.", "Through its 4 O, Bi shares an edge with 1 Bi. That count leaves out C and S.", "The strongest bonds, judged by their lengths, form separate H₁₅C₁₉BiO₄S groups, and the shortest contact between those is H–H at 2.25 Å. Between atoms other than H it is Bi–O at 2.97 Å.", "The formation energy is relative to H₂ molecules, graphite, rhombohedral Bi, O₂ molecules and orthorhombic S₈.", "No moments survive from a start with parallel spins.", "The band gap is direct, at a point near k = (0.12, 0.35, 0.04). The valence bands are as high at the zone-boundary point k = (0, 0.5, 0), to within 0.01 eV. Here k is in the reciprocal axes of the conventional cell."]}, "run_times": {"relaxation_and_ground_state": ["The learned potential PET-MAD, first guess at the structure, which DFT may not use (80 atoms): 69 s on 4 vCPUs (AMD EPYC).", "r²SCAN+rVV10 single point, 3 runs (80 atoms, 12 k-points): from 11 s to 32 s (spin-polarised) on 16 vCPUs (Intel Xeon), summing to 68 s.", "r²SCAN+rVV10 relaxation, 4 runs (80 atoms): from 24 s (12 k-points, 2 steps) to 62 s (12 k-points, 14 steps) on 16 vCPUs (Intel Xeon), summing to 3.0 min.", "r²SCAN+rVV10 single point with band energies, 2 runs (80 atoms, 12 k-points): 18 s (bands at 44 k-points) and 96 s (bands at 67 k-points) on 16 vCPUs.", "r²SCAN+rVV10+SOC single point with band energies (80 atoms, 12 k-points, bands at 14 k-points): 57 s on 16 vCPUs (Intel Xeon).", "Together these used 1.9 vCPU-hours."]}}